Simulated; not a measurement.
{"formula": "Ni5Pt4Cu", "space_group": "C2/m", "property": "electric field gradients and quadrupole couplings", "method": {"name": "r²SCAN", "program": "our DFT code", "known_error": "These runs use our DFT code's usual PAW data, as the ground state did."}, "notes": ["The gradients are for atoms at rest. Vzz is the tensor's principal value of largest size. A coupling is the size of eQVzz/h, for the isotope's tabulated quadrupole moment Q (Stone, IAEA, INDC(NDS)-0833, 2021). A site's number counts its element's sites in the structure's order.", "Spin–orbit coupling is left out, which can move the gradients at and beside Pt. In our tests it moved some heavy elements' by next to nothing, and Bi's in Bi₂Se₃ by over half.", "The gradients are those of the magnetic state, whose order, uneven filling of the orbitals or slight distortion can give a site a gradient or an asymmetry that the structure's symmetry forbids. Where it makes a site's atoms differ, the largest is given. An NQR line leaves out the hyperfine field of that order, which would split it.", "The remaining notes are on the crystal's structure and ground state.", "r²SCAN can give a metal moments that are too large, or that the real one lacks, and can choose the wrong order."], "caution": "Some of these results are doubtful; see the notes after them.", "values": {"sites": {"Ni1": {"Vzz_1e21_V_per_m2": 2.1, "asymmetry": 0.87, "isotope": "61Ni", "quadrupole_coupling_size_MHz": 8.22, "highest_NQR_line_MHz": 4.6}, "Ni2": {"Vzz_1e21_V_per_m2": -1.57, "asymmetry": 0.19, "isotope": "61Ni", "quadrupole_coupling_size_MHz": 6.13, "highest_NQR_line_MHz": 3.08}, "Ni3": {"Vzz_1e21_V_per_m2": 2.62, "asymmetry": 0.13, "isotope": "61Ni", "quadrupole_coupling_size_MHz": 10.3, "highest_NQR_line_MHz": 5.15}, "Pt1": {"Vzz_1e21_V_per_m2": 5.16, "asymmetry": 0.6, "Vzz_axis": "at 46° to its shortest bond (to Ni)"}, "Pt2": {"Vzz_1e21_V_per_m2": 4.86, "asymmetry": 0.15, "Vzz_axis": "at 36° to its shortest bond (to Ni)"}, "Cu": {"Vzz_1e21_V_per_m2": -0.59, "asymmetry": 0.88, "isotope": "63Cu", "quadrupole_coupling_size_MHz": 3.13, "highest_NQR_line_MHz": 1.75}}}, "structure": {"cell": {"a": 13.409, "b": 3.751, "c": 5.225, "beta": 104.04}, "sites": [["Ni", "2a", 0, 0, 0], ["Ni", "4i", 0.1974, 0, 0.1014], ["Ni", "4i", 0.4022, 0, 0.7003], ["Pt", "4i", 0.2006, 0, 0.6048], ["Pt", "4i", 0.4034, 0, 0.1869], ["Cu", "2c", 0, 0, 0.5]], "relaxed_in": "r²SCAN", "starting_structure": "a calculated one from the Alexandria database"}, "ground_state": {"method": "r²SCAN", "program": "our DFT code", "energy_above_hull_meV_per_atom": 20, "magnetic_order": "ferromagnetic"}, "notes_on_the_results": {"notes": ["By Löwdin's projections in our DFT code, Pt1's d orbitals hold 9.05 electrons, and dxy + dx²−y² − (dxz + dyz)/2 − dz² is −0.07, with z along the axis of Vzz; Pt2's d orbitals hold 9.08 electrons, and dxy + dx²−y² − (dxz + dyz)/2 − dz² is −0.05, with z along the axis of Vzz. These counts move charge from anions to cations, so they compare only between sites with like neighbours, and to about 0.03 electron. A positive imbalance makes Vzz more positive, but uneven p orbitals, which aren't counted, often outweigh it.", "The gradient at Pt1 and Pt2 is what is left of large parts that cancel.", "The gradient at Ni1, Ni2 and Ni3 is less sure than the known error says. In our repeats of gradients over 0.3 × 10²¹ V/m² that passed our other checks, our DFT code's and VASP's sizes differed by over a quarter at 17 of 48 sites of Ni, against 4% of the sites of most other elements.", "At Ni1, Ni2, Ni3 and Cu, a coarser mesh of k-points may change the gradient by up to a quarter, or by 0.04 × 10²¹ V/m² where it is small.", "We haven't compared a gradient at Pt1 and Pt2 with measurement, so the known error doesn't cover it.", "Where the asymmetry is near 1, Vzz's sign and axis say little."]}, "run_times": {"this_property": ["Our DFT code, r²SCAN single point with electric field gradients (10 atoms, 3,600 k-points, spin-polarised): 7.1 min on 16 vCPUs (Intel Xeon).", "Our DFT code, r²SCAN single point with electric field gradients on a coarser k-mesh as a check (10 atoms, 1,600 k-points, spin-polarised): 5.5 min on 16 vCPUs (Intel Xeon).", "Our DFT code, r²SCAN single point (10 atoms, 768 k-points, spin-polarised): 90 s on 16 vCPUs (AMD EPYC).", "Together these used 3.8 vCPU-hours."]}}